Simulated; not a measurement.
{"formula": "SrY2MnN4", "space_group": "Cmcm", "property": "relaxed structure and formation energy", "method": {"name": "r²SCAN", "program": "dft", "known_error": "On magnetic metals in our tests, it missed measured formation enthalpies by 0.08 eV per atom and volumes by 2% on average. Its competing phases and elements may have used any of our builds. Put on one zero, their energies agreed within 0.13 meV per atom in nine of ten, but about one magnetic run in fifty ended in another state."}, "notes": ["A learned potential took the relaxation's first steps, and DFT finished it. No distortion of lower symmetry was looked for, except any that an order of spins or orbitals brings, so the crystal may be unstable against one.", "The hull is built from a list of measured and predicted phases of these elements, in the same method. Most of those were relaxed by a learned potential and then loosely by DFT, which in a few left the potential's cell as it was.", "In our tests the cohesive energies of 22 transition metals missed by 0.4 eV per atom on average, and a compound carries its elements' errors in proportion.", "The states at the Fermi level are averaged over about 0.1 eV.", "A label such as N1 counts that element's sites, in the structure's order.", "Our list of phases has no other structure of this formula, so none was compared.", "r²SCAN can give a metal moments that are too large, or that the real one lacks, and can choose the wrong order."], "caution": "Some of these results are doubtful; see the notes after them.", "structure": {"cell": {"a": 3.446, "b": 11.774, "c": 11.652}, "sites": [["Sr", "4c", 0, 0.098, 0.25], ["Y", "8f", 0, 0.3698, 0.0424], ["Mn", "4c", 0, 0.8252, 0.25], ["N", "4a", 0, 0, 0], ["N", "4c", 0, 0.3997, 0.25], ["N", "8f", 0, 0.2594, 0.6226]], "relaxed_in": "r²SCAN", "before_relaxation": {"source": "a calculated one from the Alexandria database", "space_group": "Cmcm", "cell": {"a": 3.455, "b": 11.836, "c": 11.728}, "sites": [["Sr", "4c", 0, 0.0973, 0.25], ["Y", "8f", 0, 0.3697, 0.043], ["Mn", "4c", 0, 0.8252, 0.25], ["N", "4a", 0, 0, 0], ["N", "4c", 0, 0.3997, 0.25], ["N", "8f", 0, 0.2599, 0.6229]]}}, "values": {"formation_energy_eV_per_atom": -1.334, "energy_above_hull_meV_per_atom": 65, "cohesive_energy_eV_per_atom": 5.39, "band_gap_eV": 0.0, "states_at_fermi_level_per_eV_per_atom": 0.11, "unenhanced_sommerfeld_coefficient_mJ_per_K2_per_mol_of_atoms": 0.26, "density_g_per_cm3": 5.29, "volume_Å3_per_atom": 14.78, "magnetic_order": "antiferromagnetic", "kind_of_order_is_decided_in_this_method": true, "net_moment_μB_per_formula_unit": 0.0, "dimensions_of_bonding": 3, "is_polar": false, "nearest_neighbours_Å": {"Mn–N": 1.79, "Y–N": 2.32, "Sr–N": 2.83}, "neighbours": {"Sr": "8 N (4 at 2.83, 2 at 2.90 and 2 at 3.13 Å) [1 more N at 3.55 Å]", "Y": "6 N at 2.32 to 2.48 Å, 2 Mn at 3.02 Å and 5 Y (1 at 3.22 and 4 at 3.45 Å) [YN₆ octahedron, angles 73 to 101°]", "Mn": "4 N (2 at 1.79 and 2 at 1.93 Å) and 4 Y at 3.02 Å [MnN₄ tetrahedron, angles 105 to 126°]", "N1": "4 Y at 2.36 Å and 2 Sr at 3.13 Å", "N2": "2 Mn at 1.93 Å (126° apart), 2 Y at 2.44 Å and 2 Sr at 2.90 Å", "N3": "1 Mn at 1.79 Å, 3 Y (1 at 2.32 and 2 at 2.48 Å) and 2 Sr at 2.83 Å"}, "shortest_distances_of_other_pairs_Å": {"Sr–Mn": 3.18, "Sr–Sr": 3.45, "Mn–Mn": 3.45, "Sr–Y": 3.84}, "lowest_mixture_of_other_formulas": [{"formula": "YN", "space_group": "Fm-3m", "share_of_atoms": 0.5, "formation_energy_eV_per_atom": -1.959, "structure_is_from": "the Materials Project"}, {"formula": "Sr2MnN3", "space_group": "P-1", "share_of_atoms": 0.375, "formation_energy_eV_per_atom": -0.923, "structure_is_by_analogy": true}, {"formula": "MnN", "space_group": "Fm-3m", "share_of_atoms": 0.125, "formation_energy_eV_per_atom": -0.587, "structure_is_from": "the Materials Project"}], "energy_above_that_mixture_meV_per_atom": 65}, "notes_on_the_results": {"notes": ["Through its 8 N, Sr shares faces with 2 Sr, edges with 10 Y and 3 Mn, and corners with 2 Sr, 4 Y and 2 Mn. Through its 6 N, Y shares edges with 5 Sr, 5 Y and 2 Mn, and corners with 2 Sr, 3 Y (Y–N–Y 163 to 180°) and 1 Mn. Through its 4 N, Mn shares edges with 3 Sr and 4 Y, and corners with 2 Sr, 2 Y and 2 Mn (Mn–N–Mn 126°).", "The formation energy is relative to fcc Sr (ferromagnetic in r²SCAN, unlike the real metal; the moments lower that metal by about 8 meV per Sr atom), hcp Y (ferromagnetic in r²SCAN, unlike the real metal; the moments lower that metal by about 40 meV per Y atom), antiferromagnetic δ-Mn (lower in r²SCAN than its usual form) and N₂ molecules.", "Its electrons could fill whole bands, but these overlap the next by at least 1.17 eV.", "Without a U, r²SCAN may turn an insulating nitride with moments into a metal: in our tests HSE06 opened a gap of over 0.3 eV in 12 of 40 such metals."]}, "run_times": {"relaxation_and_ground_state": ["The learned potential PET-OMat, first guess at the structure, which DFT may not use (16 atoms): 8 s on 4 vCPUs (Intel Xeon).", "r²SCAN single point, 2 runs (16 atoms): 18 s (192 k-points, light settings) and 19 s (48 k-points, spin-polarised) on 4 vCPUs (AMD EPYC).", "r²SCAN single point, 18 runs (spin-polarised): from 11 s (16 atoms, 192 k-points, light settings) to 70 s (64 atoms, 48 k-points, light settings) on 16 vCPUs (AMD EPYC), summing to 9.5 min.", "r²SCAN relaxation, 3 runs (spin-polarised, 6 steps): from 22 s (32 atoms, 40 k-points) to 32 s (16 atoms, 192 k-points) on 16 vCPUs (AMD EPYC), summing to 79 s.", "r²SCAN single point with band energies (16 atoms, 450 k-points, bands at 198 k-points, spin-polarised): 67 s on 16 vCPUs (AMD EPYC).", "Together these used 3.2 vCPU-hours."]}}